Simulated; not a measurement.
{"formula": "BaSrMnWO6", "space_group": "F-43m", "property": "orbital make-up of the electronic states", "method": {"name": "r²SCAN+U (U = 1.7 eV on Mn and 3 eV on W), with Löwdin's projections of the states", "program": "our DFT code", "known_error": "In our tests on eleven compounds of Cr to Ni, VASP's U, which acts on other orbitals than our DFT code's, gave the d states 1 to 9 points more of the valence edge, in one made the lowest empty state another band's, and moved the d states' centre up by up to 0.4 eV and the anion's p down by up to 0.6 in the five where those were compared, while another choice of orbitals often changes a share by 10 to 60% of itself."}, "notes": ["Our DFT code projects the states on free atoms' orbitals, made orthogonal by Löwdin's method, and our own script averages over energy, so counts and shares are approximate.", "A shell's centre is the mean energy of the middle 80% of its filled states, over all its element's atoms, and its marks are the means around their 10% and 90% points. Its count includes its share of the bonds, so a formally empty shell has one too.", "What a shell has below the lowest energy that is counted, as in the 2s bands of N, O and F, is left out, so its count can be short.", "Energies are from the valence-band top, and states are counted down to −12 eV, or −17 for Ba 5p. A shell may have gaps between its marks, so its centre is a mean and needn't be a level. Weight in a distant band can pull a mark far out, and the centre too.", "The U lowers the filled states of the shell that it acts on and raises the empty ones, so these figures depend on its size.", "The shares of the highest filled and the lowest empty state are means over any states that are degenerate with them. Those within 0.3 eV can differ, since a flatter band nearby can outweigh that state.", "The rest of the states lies in shells that aren't named, such as most elements' outer s, or in no orbital, as between the atoms. Most metals' empty p shells aren't projected on, so their neighbours' counts and shares take in part of that weight.", "The empty d shells of Ba and Sr are projected on for the shares, and not for the counts.", "The d shells of Ba and Sr are wide enough to take in part of the neighbours' states, so their weight in the filled states can be too high.", "These states are calculated without spin–orbit coupling, which would split Ba 5p and W 5d.", "The remaining notes are on the crystal's structure and ground state.", "In our tests on oxides of divalent Mn or Ni, the gap in r²SCAN with a U was mostly too narrow, by up to 1.8 eV.", "r²SCAN+U can choose the wrong magnetic order, or give one to a crystal that really has none."], "values": {"filled_shells": {"Ba 5p": {"electrons_per_atom": 5.9, "centre_eV": -11.7, "lower_mark_eV": -11.9, "upper_mark_eV": -10.2}, "Mn 3d": {"electrons_per_atom": 5.2, "centre_eV": -2.15, "lower_mark_eV": -4.9, "upper_mark_eV": -0.1}, "W 5d": {"electrons_per_atom": 3.0, "centre_eV": -5.44, "lower_mark_eV": -6.3, "upper_mark_eV": -4.2}, "O 2p": {"electrons_per_atom": 5.1, "centre_eV": -3.47, "lower_mark_eV": -5.9, "upper_mark_eV": -1.6}}, "shares_within_0.3_eV_of_the_valence_band_top_percent": {"Mn 3d": 58, "O 2p": 34, "W 5d": 2, "the rest": 6}, "shares_within_0.3_eV_of_the_conduction_band_bottom_percent": {"W 5d": 59, "O 2p": 20, "Mn 3d": 7, "Ba 5d": 5, "Sr 4d": 4, "the rest": 5}, "shares_of_the_highest_filled_state_percent": {"Mn 3d": 58, "O 2p": 35, "W 5d": 1, "the rest": 6}, "shares_of_the_lowest_empty_state_percent": {"W 5d": 63, "O 2p": 13, "Mn 3d": 8, "Ba 5d": 7, "Sr 4d": 5, "the rest": 4}}, "structure": {"cell": {"a": 8.142}, "sites": [["Ba", "4a", 0, 0, 0], ["Sr", "4b", 0.5, 0.5, 0.5], ["Mn", "4c", 0.25, 0.25, 0.25], ["W", "4d", 0.75, 0.75, 0.75], ["O", "24g", 0.5141, 0.25, 0.25]], "relaxed_in": "r²SCAN+U (U = 1.7 eV on Mn and 3 eV on W)", "starting_structure": "a calculated one from the Materials Project"}, "ground_state": {"method": "r²SCAN+U", "program": "our DFT code", "energy_above_hull_meV_per_atom": 19, "magnetic_order": "antiferromagnetic"}, "notes_on_the_results": {"notes": ["The highest energy at which Ba 5p holds most of the states is −11.38 eV, and the next band begins 4.50 eV above that."]}, "run_times": {"this_property": ["Our DFT code, r²SCAN+U single point with density of states, 2 runs (20 atoms, 5×5×5 k-mesh, 11×11×11 k-mesh for the density of states, spin-polarised): 2.0 to 2.1 min each on 16 vCPUs (AMD EPYC).", "Of these, the runs added for the analysis of the shells (methods run: r²SCAN+U) used 31 vCPU-minutes.", "Of these, the runs added for the analysis of the band edges (methods run: r²SCAN+U) used 33 vCPU-minutes.", "A calculation may also rest on runs that weren't added for it."]}}